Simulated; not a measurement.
{"formula": "Bi3ScSe6", "space_group": "P2_1/m", "property": "band gap", "method": {"name": "HSE06, without phonons or spin–orbit coupling, but for the values that name the coupling", "program": "dft", "known_error": "In our tests on 56 compounds of Tl, Pb or Bi, HSE06 without spin–orbit coupling missed the measured gap by 0.5 eV on average, and was usually too wide."}, "notes": ["The change that spin–orbit coupling makes to the gap is from HSE06 made self-consistent with it.", "The gap with the coupling is the one to compare with measurement.", "In our tests on 16 gaps under 4 eV, HSE06 with the coupling was 0.2 eV narrower than measured on average, and it can be 1 eV narrower in an ionic crystal.", "Coordinates of k are in the reciprocal axes of the conventional cell.", "The remaining notes are on the crystal's structure and ground state.", "The ground state's band edges weren't searched for again with spin–orbit coupling, so its gap with that may be too wide. The ground state's two gaps alone don't show whether spin–orbit coupling has inverted the bands."], "values": {"band_gap_eV": 1.17, "gap_type": "indirect", "valence_top_at": "zone-boundary point k = (0, 0, 0.5)", "conduction_bottom_at": "zone-boundary point k = (0.5, 0, 0)", "least_direct_gap_eV": 1.43, "least_direct_gap_at": "zone-boundary point k = (0.5, 0, 0)", "band_gap_with_spin_orbit_eV": 0.55, "least_direct_gap_with_spin_orbit_eV": 0.79}, "structure": {"cell": {"a": 11.998, "b": 4.002, "c": 11.853, "beta": 106.01}, "sites": [["Bi", "2e", 0.018, 0.25, 0.3062], ["Bi", "2e", 0.4102, 0.25, 0.8518], ["Bi", "2e", 0.6626, 0.25, 0.5791], ["Sc", "2e", 0.8193, 0.25, 0.9659], ["Se", "2e", 0.0402, 0.25, 0.9043], ["Se", "2e", 0.2102, 0.25, 0.2216], ["Se", "2e", 0.3768, 0.25, 0.0726], ["Se", "2e", 0.4082, 0.25, 0.5886], ["Se", "2e", 0.7534, 0.25, 0.1869], ["Se", "2e", 0.8786, 0.25, 0.5279]], "relaxed_in": "r²SCAN+rVV10", "starting_structure": "a calculated one from the Alexandria database"}, "ground_state": {"method": "r²SCAN+rVV10", "program": "dft", "energy_above_hull_meV_per_atom": 85, "band_gap_eV": 0.91, "band_gap_with_spin_orbit_eV": 0.35, "magnetic_order": "none"}, "run_times": {"this_property": ["HSE06 single point with band energies (20 atoms, 36 k-points, bands at 10 k-points): 69 s on 32 vCPUs (AMD EPYC).", "HSE06 single point with band energies, 2 runs (20 atoms): 47 s (8 k-points, bands at 8 k-points) and 62 s (18 k-points, bands at 9 k-points) on 16 vCPUs (AMD EPYC).", "HSE06+SOC single point with band energies (20 atoms, 18 k-points, bands at 2 k-points): 4.8 min on 32 vCPUs (AMD EPYC).", "Together these used 3.7 vCPU-hours."]}}